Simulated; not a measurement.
{"formula": "Ru2ZrGa", "space_group": "Fm-3m", "property": "orbital make-up of the electronic states", "method": {"name": "r²SCAN, with Löwdin's projections of the states", "program": "our DFT code", "known_error": "In our tests on 61 crystals, our DFT code and VASP agreed within 0.05 eV on a centre and 1 point on a share nine times in ten, but another choice of orbitals often changes a share by 10 to 60% of itself, and typically moves a centre by 0.1 eV, or by 0.3 for an early metal's d and 0.7 for a metal's p."}, "notes": ["Our DFT code projects the states on free atoms' orbitals, made orthogonal by Löwdin's method, and our own script averages over energy, so counts and shares are approximate.", "A shell's centre is the mean energy of the middle 80% of its filled states, over all its element's atoms, and its marks are the means around their 10% and 90% points. Its count includes its share of the bonds, so a formally empty shell has one too.", "Energies are from the Fermi level, and states are counted down to −12 eV, or −17 for Zr 4d, Ga 4s and Ga 4p. A shell may have gaps between its marks, so its centre is a mean and needn't be a level. Weight in a distant band can pull a mark far out, and the centre too.", "Densities of states are of both spins, and are converged to about 5%, except beside narrow peaks and in dips. Those at the Fermi level are averaged over about 0.1 eV, so beside a steep edge they take in its tail.", "The rest of the states lies in shells that aren't named, such as most elements' outer s, or in no orbital, as between the atoms. Most metals' empty p shells aren't projected on, so their neighbours' counts and shares take in part of that weight."], "values": {"filled_shells": {"Ru 4d": {"electrons_per_atom": 7.4, "centre_eV": -1.89, "lower_mark_eV": -3.8, "upper_mark_eV": -0.4}, "Zr 4d": {"electrons_per_atom": 2.9, "centre_eV": -2.43, "lower_mark_eV": -5.1, "upper_mark_eV": -0.6}, "Ga 4s": {"electrons_per_atom": 1.1, "centre_eV": -6.85, "lower_mark_eV": -7.9, "upper_mark_eV": -1.7}, "Ga 4p": {"electrons_per_atom": 2.1, "centre_eV": -3.08, "lower_mark_eV": -4.5, "upper_mark_eV": -0.8}}, "states_at_the_fermi_level_per_eV_per_atom": 0.89, "mean_states_per_eV_per_atom_in_ranges_from_the_fermi_level": {"−1.5 to 0 eV": 1.34, "−0.3 to 0 eV": 1.21, "0 to 0.3 eV": 0.57, "0 to 1.5 eV": 0.19}, "shares_at_the_fermi_level_percent": {"Ru 4d": 68, "Zr 4d": 12, "Ga 4p": 10, "Ga 4s": 4, "the rest": 6}, "states_at_the_fermi_level_per_eV_per_atom_of_its_element": {"Ru 4d": 1.21, "Zr 4d": 0.41, "Ga 4s": 0.16, "Ga 4p": 0.35}}, "structure": {"cell": {"a": 6.26}, "sites": [["Ru", "8c", 0.25, 0.25, 0.25], ["Zr", "4a", 0, 0, 0], ["Ga", "4b", 0.5, 0.5, 0.5]], "relaxed_in": "r²SCAN", "starting_structure": "a calculated one from the Materials Project"}, "ground_state": {"method": "r²SCAN", "program": "our DFT code", "energy_above_hull_meV_per_atom": 5, "magnetic_order": "none"}, "notes_on_the_results": {"notes": ["Within 1.5 eV of the Fermi level the density of states, per eV and atom and averaged over about 0.1 eV, is highest (1.95) at −0.95 eV. It stays above half of that from −1.73 to −0.63 eV, which reaches beyond those 1.5 eV. Within 1.5 eV of the Fermi level it is lowest (0.015) at +1.15 eV."]}, "run_times": {"this_property": ["Our DFT code, r²SCAN single point with density of states (4 atoms, 10×10×10 k-mesh, 18×18×18 k-mesh for the density of states): 11 s on 4 vCPUs (AMD EPYC)."]}}